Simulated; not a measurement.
{"formula": "Th2S3", "space_group": "Pnma", "property": "relaxed structure and ground state", "method": {"name": "optB86b-vdW", "program": "VASP 6.6.1", "in_general": "The crystal is relaxed with density functional theory in VASP, a plane-wave PAW code, using optB86b-vdW, a nonlocal van der Waals functional, with spin. DFT starts from a learned potential's guess (PET-MAD or PET-OMat) where that lies near the starting structure, and from the starting structure too where the guess goes far. A few collinear magnetic orders are tried wherever a moment survives, and the relaxation keeps the starting symmetry unless such an order lowers it. All this is at 0 K, for perfectly ordered crystals, without zero-point energy, spin–orbit coupling or a Hubbard U. VASP gives the energies, forces and stresses, and our own optimiser moves the atoms and the cell, with the stress corrected for the finite cutoff."}, "notes": ["Thorium has no stable isotope, so this crystal is radioactive."], "values": {"volume_Å3_per_atom": 23.0, "density_g_per_cm3": 8.09, "formation_energy_eV_per_atom": -2.082, "band_gap_eV": 0.0, "magnetic_order": "none"}, "structure": {"cell": {"a": 10.853, "b": 3.919, "c": 10.815}, "sites": [["Th", "4c", 0.0163, 0.25, 0.1842], ["Th", "4c", 0.1962, 0.25, 0.5136], ["S", "4c", 0.125, 0.25, 0.9438], ["S", "4c", 0.278, 0.25, 0.2057], ["S", "4c", 0.448, 0.25, 0.877]], "relaxed_in": "optB86b-vdW", "starting_structure": "a calculated one from the Materials Project", "before_relaxation": {"space_group": "Pnma", "cell": {"a": 10.877, "b": 3.933, "c": 10.972}, "sites": [["Th", "4c", 0.0184, 0.25, 0.1841], ["Th", "4c", 0.1953, 0.25, 0.5145], ["S", "4c", 0.1241, 0.25, 0.9446], ["S", "4c", 0.2811, 0.25, 0.2023], ["S", "4c", 0.4469, 0.25, 0.8764]]}}, "notes_on_the_results": {"notes": ["Relaxed Th₂S₃: space group Pnma, 20 atoms in the primitive cell, 23.00 Å³ per atom, 8.09 g/cm³", "Neighbours: Th1 has 7 S (5 at 2.85 and 2 at 2.89 Å) and 2 Th at 3.92 Å. Th2 has 8 S (7 at 2.86 to 2.94 and 1 at 3.45 Å). S1 has 5 Th (3 at 2.85 and 2 at 2.86 Å). S2 has 5 Th (2 at 2.85, 2 at 2.87 and 1 at 3.45 Å). S3 has 5 Th (2 at 2.89, 2 at 2.91 and 1 at 2.94 Å).", "Formation energy: −2.082 eV per atom, from fcc Th (space group Fm-3m) and orthorhombic S₈ (space group Fddd).", "Magnetism: no moments. No lower state came from starting with parallel spins.", "Band gap (optB86b-vdW): none, so it is a metal. The density of states at the Fermi level, averaged over about 0.1 eV, is 0.65 per eV per atom."]}, "run_times": {"this_calculation": ["VASP, optB86b-vdW single point, 4 runs (20 atoms): from 2.4 min (12 k-points, spin-polarised, light settings) to 4.3 min (108 k-points) on 32 vCPUs, summing to 13 min.", "The learned potential PET-OMat, finite-difference Hessian to precondition DFT's relaxation (20 atoms): 12 s on 4 vCPUs (Intel Xeon).", "VASP, optB86b-vdW relaxation (20 atoms, 40 k-points, 5 steps): 8.4 min on 32 vCPUs (AMD EPYC).", "VASP, optB86b-vdW single point with band energies (20 atoms, 96 k-points, bands at 65 k-points): 6.8 min on 32 vCPUs (AMD EPYC).", "Together these used 15 vCPU-hours."]}}